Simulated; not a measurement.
{"film": "amorphous In–Zn oxide (In:Zn = 5:1)", "defect": "an oxygen vacancy", "series": "Oxygen vacancies in amorphous In–Zn oxide (In:Zn = 5:1), from site to site", "method": "Plane-wave PAW DFT in our DFT code, at the one k-point (¼, ¼, ¼) and at the film's own fixed lattice. r²SCAN found the structures, with the middle of a smooth cutoff at 330 eV in the searches and then at 540 eV. HSE06, DD-PBE0 and HISS are single points at those structures, at 510 eV. DD-PBE0 has 1/ε∞ = 0.244 of exact exchange, by the film's calculated ε∞, and HISS is a double range-separated hybrid. An even number of electrons was relaxed without spin, and then tested for a lower magnetic state in r²SCAN, but in the hybrids only at saddles with a narrow gap. \"HSE06, relaxed\" is no single point, but has each structure converged again in HSE06. At each charge DFT relaxed starting structures about the site, and for a full shell that stayed there a learned potential proposed more. The lowest form at the site was taken, which needn't be the lowest in the cell. Where hops were searched, it then settled, step by step, into any lower minimum that it reaches with its electrons kept, either over less than 0.2 eV or, if that minimum is no hop away, by a way no higher than its lowest hop. Values are for the settled form unless they say otherwise. A vacancy lies at that O site of the perfect film which is left over when all O are matched to those by the least movement, so it can move while trapped electrons stay on some of the same metals. An ionised one often settles at another site, and its main level then includes that move. Annealing, which wasn't done, would let an ionised one find lower sites and the glass close up further about it, and so raise its levels. A formation energy has the Fermi level at the conduction edge, counts O from ½O₂ and H from ½H₂ at rest, and has Kumagai and Oba's correction for a charge's images. A level (q/q′) is the Fermi level at which those charges tie. Levels are counted from the same method's conduction edge in the perfect cell, with its atoms at rest, so a negative one is in the gap and a positive one in the band. That edge is at Γ, from a 2×2×2 mesh. Electrons that spread over more than a quarter of the atoms are the band's, and give no value. Atoms' shares and charges, lengths and harmonic wavenumbers are r²SCAN's. A free energy adds the ideal gas and three modes for each atom that comes or goes, and no other change in the film's vibrations or edges. To see whether the glass itself had relaxed, each full shell's form was undone, with any missing O put back in the best of up to 25 holes. A form one hop away wasn't, and may include such a gain. It's the end of one of the lowest few hops, and others may end lower. In, Ga and Zn count as bonded to O within 2.65, 2.35 and 2.5 Å, and to H within 2.45, 2.2 and 2.25. A bond to O is broken or made if it passes that by 0.15 Å on both sides. Coordinates are in Å from the O, the vacant site, the H or the middle of two H.", "film's_making": "The film is modelled by 7 cubic, periodic and stoichiometric cells of 174 atoms, with no surface and no hydrogen of their own. A learned potential cooled each from a melt, at 30 K/ps from 1,900 to 700 K, at no pressure. Most compositions were cooled more slowly, but those like this one then tend to crystallise. 1 more of this film's cells was dropped for beginning to crystallise. r²SCAN relaxed the cells to zero pressure, though a cube keeps a shear stress of about 1 GPa, and aged them: it put a vacancy (neutral, and +2) or a proton at each O, or a hydride beside each metal atom, relaxed, undid that and relaxed again, and kept any form that was over 0.04 eV lower with no O–O or metal–metal bond. A wider search can still find lower ones. A sputtered or ALD film isn't made so, and its structure may differ.", "known_errors": "At 34 sites r²SCAN's search was repeated with twice the effort and another seed. Of their 60 forms, 49 kept their energy within 0.05 eV. Seven came out lower, by up to 0.4 eV (about 30% of r²SCAN's gap), and four higher, by up to 0.75. Forms in five compositions were relaxed again in cells eight times as large, in r²SCAN at the lower cutoff and with no new search. Some bare vacancies then gave their electrons to the band, and fell by 0.4 to 1.5 eV (30% of r²SCAN's gap or more), so the small cell can hold forms that a film wouldn't. They were all three neutral ones whose filled level lay within 0.3 eV of the conduction edge, three of 13 from there to 0.7, and seven of nine at +1 within 0.6, but none of 13 deeper forms. With electrons kept at the defect, 39 levels moved by 0.05 eV (root mean square; 4% of that gap), and 81 formation energies by 0.06, but 20 others, in which more than five atoms move over 0.5 Å, by 0.18 (15%). At the same structures, 16 r²SCAN levels differed in VASP by 0.04 eV, and 40 formation energies by 0.07 (root mean squares; 3 and 5% of the gap). From each method's conduction edge, 29 levels lay on average 0.57 eV higher in r²SCAN than in the RPA with G₀W₀'s edge, and 0.40 higher in HSE06 (19 and 14% of G₀W₀'s gap). DD-PBE0's and HISS's differed from the RPA's by 2 and 5% of it (root mean squares), though their gaps are 17% wider. Where the ionised vacancy barely stays at its site, how far it settles depends on the search. ", "lab_check": "We found no measured thermodynamic level or formation energy of this defect in an amorphous film, so those and their trends with composition are unchecked. In crystalline ZnO, each method makes the vacancy deep, with no stable +1 charge, as is observed. Its filled level's depth there was 32% (1.0 eV) less than its absorption peak's energy in HSE06, which misses our bar of 0.8 eV, and 9 to 11% less in DD-PBE0 and HISS. With no bar set, 53 neutral vacancies' filled levels in amorphous InGaZnO₄ were compared with the mean optical depths of states in two sorts of transistor, which were put down to vacancies only by comparison with DFT. On average HSE06's were 17 and 31% too shallow, DD-PBE0's 36 and 13% too deep, and HISS's within 15%. HSE06's gap of amorphous InGaZnO₄ is 21% under measured ones, and DD-PBE0's and HISS's are 8 to 9% over.", "cell": {"atoms": "In60 Zn12 O102", "side_Å": 13.31, "film's_density_g/cm³": 6.63}, "site": "cell 2, site 136 (In4), an O that was chosen at random, apart from its cell's others", "that_O_in_the_perfect_film": {"its_metals_(and_how_many_O_each_has)": "In at 2.07 Å (5 O), In at 2.18 Å (6 O), In at 2.22 Å (5 O), In at 2.28 Å (6 O)", "Bader_charge_e": -1.29, "electron's_potential_energy_over_the_mean_at_O_eV": -0.44, "atoms_within_3.5_Å_xyz": "O 0.00 0.00 0.00; In -1.40 0.42 1.46; In -1.06 0.22 -1.89; In 1.92 0.88 0.69; In 1.02 -1.67 -1.17; O 2.68 -0.65 -0.40; O 0.93 -0.12 -2.74; O -1.42 2.52 0.61; O -1.37 -1.94 -1.90; O 1.74 2.44 -0.98; O -1.59 -1.63 2.20; O 1.11 -2.99 0.57; O 2.29 -0.38 2.48; O -0.71 2.32 -2.47; O -2.97 1.06 -1.47; O 1.55 2.52 1.85"}, "cell's_gap_eV": {"r²SCAN": 0.89, "HSE06": 1.91, "DD-PBE0": 2.54, "HISS": 2.81, "HSE06, relaxed": 1.98}, "calculated_static_permittivity_in_the_correction": 15.4, "charges": [{"charge": "+2", "starting_structures": "29, of which 6 went to another place or bonding", "has_settled_at_another_O_site": {"its_metals_(and_how_many_O_each_has)": "In at 2.18 Å (6 O), In at 2.18 Å (6 O), In at 2.39 Å (6 O), In at 2.50 Å (6 O)", "Bader_charge_e": -1.32, "electron's_potential_energy_over_the_mean_at_O_eV": 0.49}, "from_the_chosen_site_Å": 3.04, "film's_change": {"furthest_move": "O by 2.91 Å", "move_over_0.5_Å": "11 O", "bonds_broken": "8 In–O", "bonds_made": "9 In–O"}, "atoms_within_3.5_Å_xyz": "O 1.20 -1.00 0.01; In -0.88 -1.94 0.62; In 0.43 2.49 0.14; O -0.49 1.82 -1.75; O -2.14 -0.37 1.45; In 2.44 0.38 0.97; In -1.91 0.10 -1.88; Zn 0.97 -1.76 -1.77; O 1.21 1.82 1.93; O -0.14 -0.52 -2.88; O 2.33 1.79 -0.63; O -2.32 -1.78 -0.96; O 0.18 -3.31 -0.77; O -1.56 3.02 0.36; Zn 2.05 -2.47 1.21", "formation_energy_eV": {"r²SCAN": 1.84, "HSE06": 1.7, "DD-PBE0": 2.29, "HISS": 2.46, "HSE06, relaxed": 1.78}, "of_which_the_images'_correction_in_r²SCAN_eV": 0.33, "a_lower_form_one_hop_away": {"hop": "the vacancy moves", "barrier_in_r²SCAN_eV": 0.43, "formation_energy_eV": {"r²SCAN": 1.59, "HSE06": 1.57, "DD-PBE0": 2.15, "HISS": 2.43, "HSE06, relaxed": 1.68}}, "formation_energy_at_the_chosen_site,_before_it_settles_eV": {"r²SCAN": 2.55, "HSE06": 2.66, "DD-PBE0": 3.24, "HISS": 3.83, "HSE06, relaxed": 2.74}}, {"charge": "+1", "starting_structures": "9, of which 5 gave electrons to the conduction band", "trapped_electrons": {"of_the_highest_filled_level": "In with 4 O has 24% (and gains 0.41 e), In with 5 O has 8% (and gains 0.19 e)", "closest_of_those_metals": "In–In at 3.23 Å, against 3.37 in the perfect film"}, "film's_change": {"furthest_move": "In by 0.74 Å", "move_over_0.5_Å": "1 In and 1 O", "bonds_broken": "1 In–O", "bonds_made": "2 In–O"}, "trapped_electrons'_Kohn–Sham_level_eV": {"r²SCAN": -0.23, "HSE06": -0.66, "DD-PBE0": -1.25, "HISS": -1.16, "HSE06, relaxed": -0.75}, "formation_energy_eV": {"r²SCAN": 3.3, "HSE06": 3.33, "DD-PBE0": 3.62, "HISS": 4.2, "HSE06, relaxed": 3.37}, "of_which_the_images'_correction_in_r²SCAN_eV": 0.08}, {"charge": "0", "starting_structures": "35, of which 5 gave electrons to the conduction band", "trapped_electrons": {"of_the_highest_filled_level": "In with 5 O has 17% (and gains 0.56 e), In with 5 O has 15% (and gains 0.41 e)", "closest_of_those_metals": "In–In at 2.99 Å, against 3.37 in the perfect film"}, "film's_change": {"furthest_move": "O by 1.41 Å", "move_over_0.5_Å": "6 O, 1 Zn and 3 In", "bonds_broken": "2 In–O and 1 Zn–O", "bonds_made": "7 In–O and 1 Zn–O"}, "atoms_within_3.5_Å_xyz": "In -1.18 0.38 1.24; In -1.04 -0.06 -1.72; O 0.50 1.71 1.69; O 2.68 -0.52 -0.10; In 2.35 1.21 0.92; In 1.71 -1.74 -1.42; O 1.04 -0.17 -2.68; O -1.53 -1.65 2.03; O 1.21 -2.91 0.43; O -1.66 2.76 0.39; O 1.86 2.59 -0.79; O -0.63 2.21 -2.40; O -1.59 -2.22 -2.12; O -3.00 1.00 -1.47; O 2.31 -0.34 2.61", "trapped_electrons'_Kohn–Sham_level_eV": {"r²SCAN": -0.04, "HSE06": -0.42, "DD-PBE0": -1.0, "HISS": -0.78}, "formation_energy_eV": {"r²SCAN": 3.16, "HSE06": 3.05, "DD-PBE0": 3.07, "HISS": 3.74}, "a_lower_form_one_hop_away": {"hop": "the vacancy moves", "barrier_in_r²SCAN_eV": 1.4, "formation_energy_eV": {"r²SCAN": 3.03, "HSE06": 2.78, "DD-PBE0": 2.8, "HISS": 3.19, "HSE06, relaxed": 2.78}}}], "level_(+2/0)_from_the_conduction_edge_eV": {"r²SCAN": 0.66, "HSE06": 0.67, "DD-PBE0": 0.39, "HISS": 0.64}, "that_level_with_the_lower_forms_one_hop_away_eV": {"r²SCAN": 0.72, "HSE06": 0.61, "DD-PBE0": 0.33, "HISS": 0.38, "HSE06, relaxed": 0.55}, "stable_charge_at_the_conduction_edge,_before_any_hop": {"r²SCAN": "+2", "HSE06": "+2", "DD-PBE0": "+2", "HISS": "+2"}, "those_methods_agree_on_it": true, "levels_with_every_charge_at_the_chosen_site_eV": {"(+2/0)": {"r²SCAN": 0.3, "HSE06": 0.19, "DD-PBE0": -0.08, "HISS": -0.05}, "(+2/+1)": {"r²SCAN": 0.75, "HSE06": 0.66, "DD-PBE0": 0.38, "HISS": 0.37, "HSE06, relaxed": 0.62}, "(+1/0)": {"r²SCAN": -0.14, "HSE06": -0.28, "DD-PBE0": -0.55, "HISS": -0.46}}, "correlation_energy_U_there,_the_second_electron's_level_less_the_first's_eV": {"r²SCAN": -0.89, "HSE06": -0.94, "DD-PBE0": -0.93, "HISS": -0.83}, "notes": ["At charge +2, a plain relaxation, as the O left it, took the vacancy to another site, and lower than its form at the chosen site settled, so it settled from there instead.", "At charge +2, the film doesn't go back once the defect is undone, but in r²SCAN stays 0.23 eV over where it began.", "At charge +1, in r²SCAN, the highest filled level lies over the conduction edge or within 0.6 eV of it, so in a larger cell the band may take its electrons.", "At charge 0, in r²SCAN, the highest filled level lies over the conduction edge or within 0.3 eV of it, so in a larger cell the band may take its electrons.", "At charge 0, relaxing in HSE06 led to another structure, with a move of 0.5 Å, so that has no value.", "At charge 0, r²SCAN's search found a way under 0.2 eV high on which it gives electrons to the conduction band.", "At charge 0, the film doesn't go back once the defect is undone, but in r²SCAN stays 0.10 eV over where it began."], "note_on_the_runs": "A run of rough relaxations has up to four, with the time of all and the steps of the longest.", "run_times": ["rough r²SCAN relaxations of a search, in our DFT code, 32 runs (173 to 174 atoms): 39 to 547 s each on 8 vCPUs (AMD EPYC, Intel Xeon).", "relaxations with a learned potential, and not DFT, 2 runs (173 atoms): 7 to 11 s each on one shared H100.", "rough r²SCAN relaxations of a search, in our DFT code, 23 runs (173 to 174 atoms): 129 to 2,292 s each on 4 vCPUs (AMD EPYC, Intel Xeon).", "r²SCAN relaxation and single point, in our DFT code, 7 runs (173 to 174 atoms): 163 to 664 s each on 8 vCPUs (AMD EPYC, Intel Xeon).", "single points in HSE06, DD-PBE0, HISS, with the search for lower states, in our DFT code, 2 runs (173 atoms): 59 to 142 s each on one H100.", "HSE06 relaxation and single point, in our DFT code, 2 runs (173 atoms): 26 to 67 s each on one H100.", "single points in HSE06, DD-PBE0, HISS, with the search for lower states, in our DFT code, 3 runs (173 to 174 atoms): 728 to 1,539 s each on 16 vCPUs (AMD EPYC, Intel Xeon).", "HSE06 relaxation and single point, in our DFT code, 3 runs (173 to 174 atoms): 939 to 1,966 s each on 16 vCPUs (Intel Xeon).", "the molecule O₂ in each method, in our DFT code (2 atoms): 76 s on one H200.", "r²SCAN force constants by finite differences, in our DFT code (174 atoms): 207 s on 8 vCPUs (AMD EPYC).", "single points in r²SCAN, HSE06, DD-PBE0, HISS, with the search for lower states, in our DFT code (174 atoms): 3,506 s on 32 vCPUs (AMD EPYC).", "single points in HSE06, with the search for lower states, in our DFT code (174 atoms): 49 s on one H100."]}